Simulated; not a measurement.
{"formula": "ScAl", "space_group": "Pm-3m", "property": "relaxed structure and ground state", "method": {"name": "PBEsol", "program": "dft", "in_general": "The crystal is relaxed with density functional theory in a plane-wave PAW code, using PBEsol, a GGA functional, with spin. DFT starts from a learned potential's guess (PET-MAD or PET-OMat) where that lies near the starting structure, and from the starting structure too where the guess goes far. A few collinear magnetic orders are tried wherever a moment survives, and the relaxation keeps the starting symmetry unless such an order lowers it. All this is at 0 K, for perfectly ordered crystals, without zero-point energy, spin–orbit coupling, a Hubbard U or long-range dispersion forces."}, "values": {"volume_Å3_per_atom": 18.71, "density_g_per_cm3": 3.19, "formation_energy_eV_per_atom": -0.467, "band_gap_eV": 0.0, "magnetic_order": "none"}, "structure": {"cell": {"a": 3.345}, "sites": [["Sc", "1a", 0, 0, 0], ["Al", "1b", 0.5, 0.5, 0.5]], "relaxed_in": "PBEsol", "starting_structure": "a calculated one from the Materials Project", "before_relaxation": {"space_group": "Pm-3m", "cell": {"a": 3.37}, "sites": [["Sc", "1a", 0, 0, 0], ["Al", "1b", 0.5, 0.5, 0.5]]}}, "notes_on_the_results": {"notes": ["Relaxed ScAl: space group Pm-3m, 2 atoms in the primitive cell, 18.71 Å³ per atom, 3.19 g/cm³", "Neighbours: Sc has 8 Al at 2.90 Å and 6 Sc at 3.34 Å. Al has 8 Sc at 2.90 Å [cube]. The shortest Al–Al distance is 3.34 Å.", "Formation energy: −0.467 eV per atom, from hcp Sc (space group P6_3/mmc) and fcc Al (space group Fm-3m).", "Magnetism: no moments. No lower state came from starting with parallel spins.", "Band gap (PBEsol): none, so it is a metal. The density of states at the Fermi level, averaged over about 0.1 eV, is 0.38 per eV per atom."]}, "run_times": {"this_calculation": ["PBEsol single point, 4 runs (2 atoms): from 2 s (1,458 k-points, light settings) to 3 s (1,458 k-points, spin-polarised, light settings) on 4 vCPUs (AMD EPYC), summing to 11 s.", "PBEsol relaxation, 2 runs (2 atoms): 5 s (2,916 k-points, 5 steps) and 5 s (5,488 k-points, 4 steps) on 4 vCPUs (AMD EPYC).", "PBEsol single point with band energies (2 atoms, 1,372 k-points, bands at 204 k-points): 3 s on 4 vCPUs (AMD EPYC).", "Together these used 96 vCPU-seconds."]}}